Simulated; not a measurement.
{"formula": "Pa3N4Se", "space_group": "P4/mmm", "property": "relaxed structure and formation energy", "method": {"name": "r²SCAN", "program": "dft", "known_error": "On compounds of Pa to Cm in our tests, with or without rVV10, it missed over 50 measured formation enthalpies by 0.07 to 0.08 eV per atom and 147 volumes by 2.2% on average. Its competing phases and elements may have used any of our builds. Put on one zero, their energies agreed within 0.13 meV per atom in nine of ten, but about one magnetic run in fifty ended in another state."}, "notes": ["A learned potential took the relaxation's first steps, and DFT finished it. No distortion of lower symmetry was looked for, except any that an order of spins or orbitals brings, so the crystal may be unstable against one.", "The values with spin–orbit coupling rest on a further run, with no atom moved and the spins started along c. All the others leave it out. With Pa to Cm we haven't tested the coupling's effect on the formation energy against measurement, and it can differ much between functionals and between programs.", "The hull is built from a list of measured and predicted phases of these elements, in the same method. Most of those were relaxed by a learned potential and then loosely by DFT, which in a few left the potential's cell as it was.", "In our tests the cohesive energies of Th to Cm missed by up to 1 eV per atom.", "The states at the Fermi level are averaged over about 0.1 eV.", "A label such as Pa1 counts that element's sites, in the structure's order.", "Our list of phases has no other structure of this formula, so none was compared.", "Few compounds of Pa have been made, so a missing competing phase is likelier than usual.", "Protactinium has no stable isotope, so this crystal is radioactive.", "r²SCAN can give a metal moments that are too large, or that the real one lacks, and can choose the wrong order."], "caution": "Some of these results are doubtful; see the notes after them.", "structure": {"cell": {"a": 3.867, "c": 8.751}, "sites": [["Pa", "1a", 0, 0, 0], ["Pa", "2h", 0.5, 0.5, 0.2845], ["N", "4i", 0, 0.5, 0.1595], ["Se", "1b", 0, 0, 0.5]], "relaxed_in": "r²SCAN", "before_relaxation": {"source": "a calculated one from the Alexandria database", "space_group": "P4/mmm", "cell": {"a": 3.875, "c": 8.806}, "sites": [["Pa", "1a", 0, 0, 0], ["Pa", "2h", 0.5, 0.5, 0.2822], ["N", "4i", 0, 0.5, 0.1596], ["Se", "1b", 0, 0, 0.5]]}}, "values": {"formation_energy_eV_per_atom": -2.015, "energy_above_hull_meV_per_atom": 0, "cohesive_energy_eV_per_atom": 7.12, "band_gap_eV": 0.0, "states_at_fermi_level_per_eV_per_atom": 0.19, "unenhanced_sommerfeld_coefficient_mJ_per_K2_per_mol_of_atoms": 0.45, "density_g_per_cm3": 10.51, "volume_Å3_per_atom": 16.36, "magnetic_order": "ferromagnetic", "kind_of_order_is_decided_in_this_method": true, "net_moment_μB_per_formula_unit": 1.0, "formation_energy_with_spin_orbit_eV_per_atom": -2.038, "band_gap_with_spin_orbit_eV": 0.0, "states_at_fermi_level_with_spin_orbit_per_eV_per_atom": 0.19, "dimensions_of_bonding": 3, "is_polar": false, "nearest_neighbours_Å": {"Pa–N": 2.22, "Pa–Se": 3.32}, "neighbours": {"Pa1": "8 N at 2.38 Å [PaN₈ cube]", "Pa2": "4 N at 2.22 Å, 4 Se at 3.32 Å and 9 Pa (4 at 3.70, 1 at 3.77 and 4 at 3.87 Å) [PaN₄Se₄ square antiprism]", "N": "4 Pa (2 at 2.22 and 2 at 2.38 Å)", "Se": "8 Pa at 3.32 Å"}, "lowest_mixture_of_other_formulas": [{"formula": "Pa16N25", "space_group": "R3", "share_of_atoms": 0.569, "formation_energy_eV_per_atom": -1.964, "structure_is_by_analogy": true}, {"formula": "PaNSe", "space_group": "P4/nmm", "share_of_atoms": 0.292, "formation_energy_eV_per_atom": -2.018, "structure_is_from": "Alexandria"}, {"formula": "Pa2N2Se", "space_group": "P-3m1", "share_of_atoms": 0.139, "formation_energy_eV_per_atom": -2.015, "structure_is_by_analogy": true}], "energy_above_that_mixture_meV_per_atom": -29}, "notes_on_the_results": {"notes": ["Through its 8 N, Pa1 shares edges with 12 Pa. Through its 4 N and 4 Se, Pa2 shares faces with 5 Pa, edges with 8 Pa, and corners with 8 Pa.", "The formation energy is relative to tetragonal Pa, N₂ molecules and trigonal Se.", "The relaxed crystal is itself among the listed phases, one from Alexandria.", "It has no gap, as the valence and conduction bands overlap, by at least 0.33 eV. DFT can miss strong correlation in the 5f bands of protactinium, so the real states at the Fermi level may be quite different.", "With spin–orbit coupling it has no gap, as the valence and conduction bands, of both spins together, overlap by at least 0.32 eV. Without it there is none, as they overlap by at least 0.33 eV. The two overlaps come from different k-points, so a change in them needn't all be the coupling's.", "Its bands, in r²SCAN, touch or overlap only slightly, and that functional can close a real gap."]}, "run_times": {"relaxation_and_ground_state": ["The learned potential PET-MAD, first guess at the structure, which DFT may not use (8 atoms): 14 s on 4 vCPUs (AMD EPYC).", "r²SCAN single point, 12 runs: from 10 s (8 atoms, 256 k-points, light settings) to 66 s (16 atoms, 128 k-points, spin-polarised, light settings) on 4 vCPUs (Intel Xeon), summing to 8.0 min.", "r²SCAN single point, 8 runs (16 atoms, spin-polarised): from 8 s (128 k-points, light settings) to 33 s (400 k-points) on 16 vCPUs, summing to 2.2 min.", "r²SCAN relaxation, 4 runs (spin-polarised): from 9 s (8 atoms, 294 k-points, 6 steps) to 40 s (16 atoms, 400 k-points, 4 steps) on 16 vCPUs, summing to 1.7 min.", "r²SCAN single point with band energies, 3 runs (8 atoms, 800 k-points, spin-polarised): from 17 s (bands at 13 k-points) to 30 s (bands at 514 k-points) on 16 vCPUs (Intel Xeon), summing to 66 s.", "r²SCAN single point with band energies (8 atoms, 800 k-points, bands at 3 k-points, spin-polarised): 38 s on 4 vCPUs (Intel Xeon).", "r²SCAN single point with density of states (8 atoms, 128 k-points, 1,024-point k-mesh for the density of states, spin-polarised): 36 s on 4 vCPUs (Intel Xeon).", "r²SCAN+SOC single point with density of states (8 atoms, 128 k-points, 1,024-point k-mesh for the density of states): 12 s on 16 vCPUs (AMD EPYC).", "r²SCAN+SOC single point with band energies (8 atoms, 128 k-points, bands at 16 k-points): 58 s on 4 vCPUs (Intel Xeon).", "Together these used 2.1 vCPU-hours."]}}